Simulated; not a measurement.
{"formula": "Ba2Mg2P3", "space_group": "C2/m", "property": "band gap under pressure", "method": {"name": "r²SCAN+rVV10, from cells of slightly less and more volume with the shape and atoms relaxed, at 0 K", "program": "dft", "known_error": "In our tests of r²SCAN on nine mostly stiff crystals without moments, the gap's dE/d ln V was on average 1.0 eV from the measured one and its dE/dP 7 meV per GPa, though a soft crystal's error per GPa can be many times that."}, "caution": "Some of these results are doubtful; see the notes after them.", "structure": {"cell": {"a": 16.859, "b": 4.404, "c": 12.361, "beta": 126.41}, "sites": [["Ba", "4i", 0.1146, 0, 0.4621], ["Ba", "4i", 0.2272, 0, 0.8285], ["Mg", "4i", 0.0859, 0, 0.1501], ["Mg", "4i", 0.4644, 0, 0.1821], ["P", "4i", 0.1073, 0, 0.9564], ["P", "4i", 0.3529, 0, 0.7095], ["P", "4i", 0.4385, 0, 0.3881]], "relaxed_in": "r²SCAN+rVV10", "starting_structure": "a calculated one from the Alexandria database"}, "values": {"gap_slope_with_pressure_meV_per_GPa": -8.7, "gap_slope_with_log_volume_eV": 0.45, "least_direct_gap_slope_with_log_volume_eV": 0.39, "hydrostatic_bulk_modulus_GPa": 51.0}, "ground_state": {"method": "r²SCAN+rVV10", "program": "dft", "energy_above_hull_meV_per_atom": 11, "band_gap_eV": 0.56, "magnetic_order": "none"}, "notes_on_the_results": {"notes": ["With 2% less and more volume (steps of 0.02 in ln V), and the shape and atoms relaxed, the pressure changes by +1.07 and −0.98 GPa, which is a bulk modulus of 51.0 GPa. Each 1% of volume changes a by 0.30%, b by 0.32% and c by 0.35%, and the angles too.", "The r²SCAN+rVV10 gap changes by −10 meV when squeezed and by +8 meV when stretched, so dE/d ln V is 0.45 eV and dE/dP is −8.7 meV per GPa.", "The least direct gap changes by −9 meV when squeezed and by +7 meV when stretched, so its dE/d ln V is 0.39 eV and its dE/dP is −7.7 meV per GPa.", "A slope of under 1 eV in the volume is within the method's error, so even its sign is unsure.", "The remaining notes are on the crystal's structure and ground state.", "At its size, the gap in r²SCAN+rVV10 is typically 20 to 40% too narrow, by our tests, and can be under half the real one."]}, "run_times": {"this_property": ["r²SCAN+rVV10 relaxation in a fixed cell, 7 runs (14 atoms, 120 k-points): from 10 s (1 step) to 27 s (5 steps) on 16 vCPUs (AMD EPYC), summing to 2.2 min.", "r²SCAN+rVV10 single point with band energies, 3 runs (14 atoms, 81 k-points, bands at 39 k-points): 9 to 12 s each on 16 vCPUs (AMD EPYC), summing to 32 s.", "Together these used 44 vCPU-minutes."]}}